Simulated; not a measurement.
{"formula": "Ba3MgUS6", "space_group": "R-3c", "property": "band gap", "method": {"name": "HSE06, without phonons or spin–orbit coupling", "program": "dft", "known_error": "We have no test on such magnets, and in our tests on four magnetic dioxides of actinides HSE06 missed the measured gap by 0.3 eV on average."}, "notes": ["The least direct gap is taken within one spin.", "Spin–orbit coupling, which is left out, splits a partly filled f shell, and may change this gap markedly.", "Coordinates of k are in the reciprocal axes of the conventional cell.", "The remaining notes are on the crystal's structure and ground state.", "A partly filled 5f shell has several states in r²SCAN, and a calculation can end in one that is up to 0.1 eV per atom above the lowest, with another gap and another ranking of the magnetic orders.", "The ground state's moments on uranium are the spins alone, without the orbital moments that spin–orbit coupling brings. The real moments on uranium, and their order, may be quite different, or they may vanish.", "r²SCAN puts the filled 5f levels of uranium too high and the empty ones too low, so the real gap may be much wider than r²SCAN's.", "r²SCAN+rVV10 can choose the wrong magnetic order, or give one to a crystal that really has none."], "caution": "The crystal's structure or ground state is in some doubt; see the notes after the results.", "values": {"band_gap_eV": 2.29, "gap_type": "indirect", "valence_top_at": "Γ", "conduction_bottom_at": "zone-boundary point k = (0.5, 0.5, 0)", "least_direct_gap_eV": 2.46, "least_direct_gap_at": "zone-boundary point k = (0.5, 0.5, 0)", "band_gap_with_spin_orbit_eV": null}, "structure": {"cell": {"a": 12.057, "c": 13.699}, "sites": [["Ba", "18e", 0.3793, 0, 0.25], ["Mg", "6b", 0, 0, 0], ["U", "6a", 0, 0, 0.25], ["S", "36f", 0.0254, 0.1805, 0.3824]], "relaxed_in": "r²SCAN+rVV10", "starting_structure": "a guess, made by putting other elements into another crystal's structure, and relaxing or resizing it with learned potentials"}, "ground_state": {"method": "r²SCAN+rVV10", "program": "dft", "energy_above_hull_meV_per_atom": 0, "band_gap_eV": 0.66, "band_gap_with_spin_orbit_eV": 0.45, "magnetic_order": "ferromagnetic", "kind_of_order_is_decided_in_this_method": false}, "notes_on_the_results": {"notes": ["Both edges belong to the majority spin.", "HSE06 with spin–orbit coupling isn't set up here for magnets. The change that the coupling makes in r²SCAN+rVV10 would leave a gap of 2.08 eV, but what it does to this partly filled shell there needn't hold in HSE06.", "The remaining notes are on the crystal's structure and ground state.", "The magnetic order is undecided, since the lowest states are too close to rank with confidence.", "The gap depends on the order: in r²SCAN+rVV10 and on the same k-points, another state, with opposed spins and no net moment, has a gap that is 0.09 eV wider.", "A run with spin–orbit coupling can settle in several states, so it was started both afresh and from the saved density of a run without the coupling. The start from the density gives the values with the coupling, since it ended 162 meV per uranium atom below the fresh start, which had no gap, or one under 0.05 eV. These starts can't rule out a still lower state. Each run that read the density was on the DFT code, and its time includes a repeat of the run that saved it."]}, "run_times": {"this_property": ["HSE06 single point with band energies (22 atoms, 3×3×3 k-mesh, bands at 3 k-points, spin-polarised): 8.9 min on 16 vCPUs (Intel Xeon).", "HSE06 single point with band energies (22 atoms, 3×3×3 k-mesh, bands at 3 k-points, spin-polarised): 4.9 min on 32 vCPUs (Intel Xeon).", "PBEsol+U single point, 2 runs (22 atoms, 2×2×2 k-mesh, spin-polarised): 22 to 29 s each on 4 vCPUs (Intel Xeon).", "PBEsol+U search for the lowest filling of the orbitals (22 atoms, 2×2×2 k-mesh, spin-polarised, light settings): 3.5 min on 4 vCPUs (Intel Xeon).", "Together these used 5.3 vCPU-hours."]}}